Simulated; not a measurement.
{"formula": "CrPd5Sb", "space_group": "P4/mmm", "property": "electric field gradients and quadrupole couplings", "method": {"name": "r²SCAN", "program": "our DFT code", "known_error": "In our tests on 74 crystals, none a known magnet or with a U, 83 quadrupole couplings lay typically 10% from the measured ones, but small ones can be far off, and in four salts with nearly degenerate d orbitals Fe's Mössbauer splittings were mostly 1.6 to 3 times too large."}, "notes": ["The gradients are for atoms at rest. Vzz is the tensor's principal value of largest size. A coupling is the size of eQVzz/h, for the isotope's tabulated quadrupole moment Q (Stone, IAEA, INDC(NDS)-0833, 2021). A site's number counts its element's sites in the structure's order.", "Spin–orbit coupling is left out, which can move the gradients at and beside Sb. In our tests it moved some heavy elements' by next to nothing, and Bi's in Bi₂Se₃ by over half.", "The gradients are those of the magnetic state, whose order, uneven filling of the orbitals or slight distortion can give a site a gradient or an asymmetry that the structure's symmetry forbids. Where it makes a site's atoms differ, the largest is given. An NQR line leaves out the hyperfine field of that order, which would split it.", "The remaining notes are on the crystal's structure and ground state.", "r²SCAN puts the magnetic metals Cr, Fe and Co too low in energy beside many of their compounds, so one that has been made can seem unstable, most of all where that element is among its competing phases.", "r²SCAN can give a metal moments that are too large, or that the real one lacks, and can choose the wrong order."], "caution": "Some of these results are doubtful; see the notes after them.", "structure": {"cell": {"a": 3.974, "c": 7.371}, "sites": [["Cr", "1a", 0, 0, 0], ["Pd", "1c", 0.5, 0.5, 0], ["Pd", "4i", 0, 0.5, 0.2632], ["Sb", "1d", 0.5, 0.5, 0.5]], "relaxed_in": "r²SCAN", "starting_structure": "a calculated one from the Alexandria database"}, "values": {"sites": {"Cr": {"Vzz_1e21_V_per_m2": -0.86, "asymmetry": 0.0, "isotope": "53Cr", "quadrupole_coupling_size_MHz": 3.11, "highest_NQR_line_MHz": 1.56}, "Pd1": {"Vzz_1e21_V_per_m2": -4.09, "asymmetry": 0.0, "isotope": "105Pd", "quadrupole_coupling_size_MHz": 65.3, "highest_NQR_line_MHz": 19.6}, "Pd2": {"Vzz_1e21_V_per_m2": 4.58, "asymmetry": 0.02, "isotope": "105Pd", "quadrupole_coupling_size_MHz": 73.1, "highest_NQR_line_MHz": 21.9}, "Sb": {"Vzz_1e21_V_per_m2": -4.18, "asymmetry": 0.0, "Vzz_axis": "along c", "isotope": "121Sb", "quadrupole_coupling_size_MHz": 54.9, "highest_NQR_line_MHz": 16.5}}}, "ground_state": {"method": "r²SCAN", "program": "our DFT code", "energy_above_hull_meV_per_atom": 25, "magnetic_order": "antiferromagnetic"}, "notes_on_the_results": {"notes": ["By Löwdin's projections, Sb's p orbital along the axis of Vzz holds 1.10 electrons, and the two across it 1.08 each on average. These counts move charge from anions to cations, so they compare only between sites with like neighbours, and to about 0.03 electron. In our tests an imbalance of under 0.2 electron followed the gradient poorly.", "The gradient at Pd1 and Pd2 is what is left of large parts that cancel. In our repeats of gradients over 0.3 × 10²¹ V/m² that passed our other checks, our DFT code's and VASP's sizes differed by over a quarter at 3 of 36 sites of Pd and 12 of 55 of Pt.", "At Cr, Pd1 and Pd2, a coarser mesh of k-points may change the gradient by up to a quarter, or by 0.04 × 10²¹ V/m² where it is small."]}, "run_times": {"this_property": ["Our DFT code, r²SCAN single point with electric field gradients, 2 runs (14 atoms, spin-polarised): 29 s (392 k-points) and 62 s (864 k-points) on 16 vCPUs (AMD EPYC).", "Our DFT code, r²SCAN single point (14 atoms, 392 k-points, spin-polarised): 36 s on 16 vCPUs (AMD EPYC).", "Together these used 34 vCPU-minutes."]}}